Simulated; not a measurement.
{"formula": "Li(H2SeO3)(HSeO3)", "space_group": "Pc", "property": "infrared spectrum", "method": {"name": "r²SCAN, from the harmonic vibrations at Γ and the Born charges", "program": "dft", "known_error": "In our tests of r²SCAN on 200 measured infrared and Raman lines of 41 crystals, half of the frequencies were within 1.6% and nine in ten within 7%, soft ones worst, but no intensity was compared with a measurement."}, "notes": ["By symmetry, the optical modes are 34A′ + 35A″, seen in both Raman and infrared spectra.", "Only a few kinds of bond are examined in naming a mode's motion, so it may also stretch others.", "The lines are at their harmonic, transverse frequencies. Stability away from Γ wasn't calculated. Intensities are areas, averaged over directions and for a mole of the formula as it's written. A relative one has the largest as 100. Brackets give the direction of the field that is absorbed. Only the main shares of the kinetic energy are given.", "The remaining notes are on the crystal's structure and ground state.", "The gap in r²SCAN is typically 20 to 30% too narrow, by our tests."], "caution": "Some of these results are doubtful; see the notes after them.", "values": {"infrared_active_lines": 69, "strongest_line_cm-1": 2581, "its_intensity_km_per_mol": 5463, "total_intensity_km_per_mol": 15385, "highest_polar_longitudinal_frequency_cm-1": 3276, "lines": [{"frequency_cm-1": 60, "symmetry": "A″ (∥ b)", "relative_intensity": 0, "raman_active": true, "kinetic_energy": "Se 56%, O 41%"}, {"frequency_cm-1": 83, "symmetry": "A″ (∥ b)", "relative_intensity": 0, "raman_active": true, "kinetic_energy": "Se 65%, O 33%"}, {"frequency_cm-1": 85, "symmetry": "A′ (⊥ b)", "relative_intensity": 0, "raman_active": true, "kinetic_energy": "Se 60%, O 39%"}, {"frequency_cm-1": 94, "symmetry": "A″ (∥ b)", "relative_intensity": 0, "raman_active": true, "kinetic_energy": "Se 62%, O 37%", "motion": "shifts H₂SeO₃ groups"}, {"frequency_cm-1": 106, "symmetry": "A′ (⊥ b)", "relative_intensity": 0, "raman_active": true, "kinetic_energy": "Se 54%, O 44%", "motion": "shifts H₂SeO₃ groups"}, {"frequency_cm-1": 109, "symmetry": "A″ (∥ b)", "relative_intensity": 0, "raman_active": true, "kinetic_energy": "Se 54%, O 46%"}, {"frequency_cm-1": 110, "symmetry": "A′ (⊥ b)", "relative_intensity": 0, "raman_active": true, "kinetic_energy": "O 57%, Se 41%", "motion": "shifts HSeO₃ groups"}, {"frequency_cm-1": 113, "symmetry": "A″ (∥ b)", "relative_intensity": 0, "raman_active": true, "kinetic_energy": "O 72%, Se 27%"}, {"frequency_cm-1": 124, "symmetry": "A′ (⊥ b)", "relative_intensity": 0, "raman_active": true, "kinetic_energy": "O 61%, Se 38%"}, {"frequency_cm-1": 129, "symmetry": "A′ (⊥ b)", "relative_intensity": 0, "raman_active": true, "kinetic_energy": "O 57%, Se 42%"}, {"frequency_cm-1": 133, "symmetry": "A″ (∥ b)", "relative_intensity": 0, "raman_active": true, "kinetic_energy": "O 81%, Se 18%", "motion": "turns H₂SeO₃ groups"}, {"frequency_cm-1": 156, "symmetry": "A″ (∥ b)", "relative_intensity": 0, "raman_active": true, "kinetic_energy": "O 59%, Se 39%"}, {"frequency_cm-1": 159, "symmetry": "A″ (∥ b)", "relative_intensity": 0, "raman_active": true, "kinetic_energy": "O 84%"}, {"frequency_cm-1": 167, "symmetry": "A′ (⊥ b)", "relative_intensity": 0, "raman_active": true, "kinetic_energy": "O 79%, Se 20%"}, {"frequency_cm-1": 177, "symmetry": "A′ (⊥ b)", "relative_intensity": 0, "raman_active": true, "kinetic_energy": "O 74%, Se 20%"}, {"frequency_cm-1": 182, "symmetry": "A′ (⊥ b)", "relative_intensity": 0, "raman_active": true, "kinetic_energy": "O 82%"}, {"frequency_cm-1": 205, "symmetry": "A″ (∥ b)", "relative_intensity": 0, "raman_active": true, "kinetic_energy": "O 72%, Se 17%", "motion": "turns H₂SeO₃ groups"}, {"frequency_cm-1": 228, "symmetry": "A″ (∥ b)", "relative_intensity": 2, "raman_active": true, "kinetic_energy": "O 67%, Li 19%"}, {"frequency_cm-1": 231, "symmetry": "A′ (⊥ b)", "relative_intensity": 4, "raman_active": true, "kinetic_energy": "O 69%, Li 19%"}, {"frequency_cm-1": 239, "symmetry": "A″ (∥ b)", "relative_intensity": 0, "raman_active": true, "kinetic_energy": "O 67%, Li 21%"}, {"frequency_cm-1": 240, "symmetry": "A′ (⊥ b)", "relative_intensity": 1, "raman_active": true, "kinetic_energy": "Li 46%, O 40%"}, {"frequency_cm-1": 263, "symmetry": "A′ (⊥ b)", "relative_intensity": 0, "raman_active": true, "kinetic_energy": "O 47%, Li 42%"}, {"frequency_cm-1": 263, "symmetry": "A″ (∥ b)", "relative_intensity": 3, "raman_active": true, "kinetic_energy": "Li 70%, O 22%"}, {"frequency_cm-1": 296, "symmetry": "A′ (⊥ b)", "relative_intensity": 0, "raman_active": true, "kinetic_energy": "Li 53%, O 35%"}, {"frequency_cm-1": 306, "symmetry": "A″ (∥ b)", "relative_intensity": 0, "raman_active": true, "kinetic_energy": "Li 54%, O 34%"}, {"frequency_cm-1": 316, "symmetry": "A″ (∥ b)", "relative_intensity": 0, "raman_active": true, "kinetic_energy": "O 65%, Li 28%"}, {"frequency_cm-1": 323, "symmetry": "A′ (⊥ b)", "relative_intensity": 1, "raman_active": true, "kinetic_energy": "O 75%, Li 18%"}, {"frequency_cm-1": 342, "symmetry": "A″ (∥ b)", "relative_intensity": 0, "raman_active": true, "kinetic_energy": "O 80%", "motion": "bends HSeO₃ groups"}, {"frequency_cm-1": 345, "symmetry": "A′ (⊥ b)", "relative_intensity": 4, "raman_active": true, "kinetic_energy": "Li 63%, O 31%"}, {"frequency_cm-1": 346, "symmetry": "A″ (∥ b)", "relative_intensity": 0, "raman_active": true, "kinetic_energy": "O 56%, Li 36%", "motion": "bends H₂SeO₃ groups"}, {"frequency_cm-1": 352, "symmetry": "A′ (⊥ b)", "relative_intensity": 2, "raman_active": true, "kinetic_energy": "O 83%"}, {"frequency_cm-1": 359, "symmetry": "A″ (∥ b)", "relative_intensity": 0, "raman_active": true, "kinetic_energy": "O 76%, Li 17%"}, {"frequency_cm-1": 366, "symmetry": "A′ (⊥ b)", "relative_intensity": 1, "raman_active": true, "kinetic_energy": "O 88%"}, {"frequency_cm-1": 369, "symmetry": "A′ (⊥ b)", "relative_intensity": 0, "raman_active": true, "kinetic_energy": "O 73%, Li 21%"}, {"frequency_cm-1": 390, "symmetry": "A″ (∥ b)", "relative_intensity": 0, "raman_active": true, "kinetic_energy": "O 84%"}, {"frequency_cm-1": 434, "symmetry": "A″ (∥ b)", "relative_intensity": 2, "raman_active": true, "kinetic_energy": "O 66%, Se 17%"}, {"frequency_cm-1": 438, "symmetry": "A′ (⊥ b)", "relative_intensity": 4, "raman_active": true, "kinetic_energy": "O 68%, Se 16%"}, {"frequency_cm-1": 452, "symmetry": "A″ (∥ b)", "relative_intensity": 0, "raman_active": true, "kinetic_energy": "O 85%"}, {"frequency_cm-1": 455, "symmetry": "A′ (⊥ b)", "relative_intensity": 4, "raman_active": true, "kinetic_energy": "O 87%", "motion": "bends HSeO₃ groups"}, {"frequency_cm-1": 597, "symmetry": "A′ (⊥ b)", "relative_intensity": 4, "raman_active": true, "kinetic_energy": "O 78%, Se 17%", "motion": "stretches Se–O"}, {"frequency_cm-1": 597, "symmetry": "A″ (∥ b)", "relative_intensity": 1, "raman_active": true, "kinetic_energy": "O 76%, Se 15%", "motion": "stretches Se–O"}, {"frequency_cm-1": 647, "symmetry": "A′ (⊥ b)", "relative_intensity": 0, "raman_active": true, "kinetic_energy": "O 71%", "motion": "stretches Se–O antisymmetrically"}, {"frequency_cm-1": 660, "symmetry": "A″ (∥ b)", "relative_intensity": 1, "raman_active": true, "kinetic_energy": "O 70%", "motion": "stretches Se–O"}, {"frequency_cm-1": 668, "symmetry": "A′ (⊥ b)", "relative_intensity": 1, "raman_active": true, "kinetic_energy": "O 52%, H 38%", "motion": "stretches Se–O"}, {"frequency_cm-1": 676, "symmetry": "A′ (⊥ b)", "relative_intensity": 4, "raman_active": true, "kinetic_energy": "O 46%, H 45%"}, {"frequency_cm-1": 677, "symmetry": "A″ (∥ b)", "relative_intensity": 0, "raman_active": true, "kinetic_energy": "H 59%, O 34%", "motion": "bends HSeO₃ groups"}, {"frequency_cm-1": 696, "symmetry": "A″ (∥ b)", "relative_intensity": 2, "raman_active": true, "kinetic_energy": "O 65%, H 20%", "motion": "stretches Se–O"}, {"frequency_cm-1": 749, "symmetry": "A″ (∥ b)", "relative_intensity": 6, "raman_active": true, "kinetic_energy": "O 78%, Se 20%", "motion": "stretches Se–O antisymmetrically"}, {"frequency_cm-1": 759, "symmetry": "A′ (⊥ b)", "relative_intensity": 7, "raman_active": true, "kinetic_energy": "O 78%, Se 18%", "motion": "stretches Se–O antisymmetrically"}, {"frequency_cm-1": 804, "symmetry": "A′ (⊥ b)", "relative_intensity": 6, "raman_active": true, "kinetic_energy": "O 85%", "motion": "stretches Se–O symmetrically"}, {"frequency_cm-1": 819, "symmetry": "A″ (∥ b)", "relative_intensity": 0, "raman_active": true, "kinetic_energy": "O 86%", "motion": "stretches Se–O symmetrically"}, {"frequency_cm-1": 859, "symmetry": "A″ (∥ b)", "relative_intensity": 1, "raman_active": true, "kinetic_energy": "O 82%, Se 15%", "motion": "stretches Se–O"}, {"frequency_cm-1": 860, "symmetry": "A′ (⊥ b)", "relative_intensity": 4, "raman_active": true, "kinetic_energy": "O 83%, Se 15%", "motion": "stretches Se–O"}, {"frequency_cm-1": 944, "symmetry": "A′ (⊥ b)", "relative_intensity": 2, "raman_active": true, "kinetic_energy": "H 96%", "motion": "bends H₂SeO₃ groups"}, {"frequency_cm-1": 944, "symmetry": "A″ (∥ b)", "relative_intensity": 0, "raman_active": true, "kinetic_energy": "H 94%", "motion": "bends H₂SeO₃ groups"}, {"frequency_cm-1": 983, "symmetry": "A″ (∥ b)", "relative_intensity": 0, "raman_active": true, "kinetic_energy": "H 96%", "motion": "bends H₂SeO₃ groups"}, {"frequency_cm-1": 990, "symmetry": "A′ (⊥ b)", "relative_intensity": 5, "raman_active": true, "kinetic_energy": "H 95%", "motion": "bends H₂SeO₃ groups"}, {"frequency_cm-1": 1148, "symmetry": "A′ (⊥ b)", "relative_intensity": 1, "raman_active": true, "kinetic_energy": "H 93%", "motion": "bends HSeO₃ groups"}, {"frequency_cm-1": 1154, "symmetry": "A″ (∥ b)", "relative_intensity": 0, "raman_active": true, "kinetic_energy": "H 93%", "motion": "bends HSeO₃ groups"}, {"frequency_cm-1": 1279, "symmetry": "A′ (⊥ b)", "relative_intensity": 0, "raman_active": true, "kinetic_energy": "H 95%", "motion": "bends H₂SeO₃ groups"}, {"frequency_cm-1": 1282, "symmetry": "A″ (∥ b)", "relative_intensity": 1, "raman_active": true, "kinetic_energy": "H 96%", "motion": "bends H₂SeO₃ groups"}, {"frequency_cm-1": 1329, "symmetry": "A′ (⊥ b)", "relative_intensity": 1, "raman_active": true, "kinetic_energy": "H 94%", "motion": "bends H₂SeO₃ groups"}, {"frequency_cm-1": 1334, "symmetry": "A″ (∥ b)", "relative_intensity": 0, "raman_active": true, "kinetic_energy": "H 94%", "motion": "bends H₂SeO₃ groups"}, {"frequency_cm-1": 2465, "symmetry": "A′ (⊥ b)", "relative_intensity": 3, "raman_active": true, "kinetic_energy": "H 92%", "motion": "stretches O–H"}, {"frequency_cm-1": 2481, "symmetry": "A″ (∥ b)", "relative_intensity": 1, "raman_active": true, "kinetic_energy": "H 92%", "motion": "stretches O–H"}, {"frequency_cm-1": 2560, "symmetry": "A″ (∥ b)", "relative_intensity": 39, "raman_active": true, "kinetic_energy": "H 93%", "motion": "stretches O–H"}, {"frequency_cm-1": 2581, "symmetry": "A′ (⊥ b)", "relative_intensity": 100, "raman_active": true, "kinetic_energy": "H 93%", "motion": "stretches O–H"}, {"frequency_cm-1": 3224, "symmetry": "A′ (⊥ b)", "relative_intensity": 46, "raman_active": true, "kinetic_energy": "H 94%", "motion": "stretches O–H"}, {"frequency_cm-1": 3224, "symmetry": "A″ (∥ b)", "relative_intensity": 6, "raman_active": true, "kinetic_energy": "H 94%", "motion": "stretches O–H"}]}, "structure": {"cell": {"a": 5.46, "b": 7.935, "c": 7.137, "beta": 122.91}, "sites": [["Li", "2a", 0, 0.2395, 0], ["H", "2a", 0.0072, 0.392, 0.6063], ["H", "2a", 0.4996, 0.2269, 0.5605], ["H", "2a", 0.9039, 0.1485, 0.3317], ["Se", "2a", 0.33, 0.1008, 0.7752], ["Se", "2a", 0.6149, 0.3935, 0.2282], ["O", "2a", 0.0764, 0.0247, 0.5226], ["O", "2a", 0.171, 0.2724, 0.8038], ["O", "2a", 0.4164, 0.2904, 0.3009], ["O", "2a", 0.5792, 0.2045, 0.7204], ["O", "2a", 0.8094, 0.2291, 0.1973], ["O", "2a", 0.9015, 0.4801, 0.4811]], "relaxed_in": "r²SCAN", "starting_structure": "a measured one, of the deuterated compound, from the Crystallography Open Database"}, "ground_state": {"method": "r²SCAN", "program": "dft", "energy_above_hull_meV_per_atom": 0, "magnetic_order": "none"}, "notes_on_the_results": {"notes": ["The Born charges, as means over directions and each element's atoms, are 1.23 for Li, 0.78 for H, 2.73 for Se and −1.51 for O. A line's dipole needn't follow from the mean Born charges, since their principal values run from 0.12 to 2.04 for H, from 1.89 to 3.37 for Se and from −2.45 to −0.81 for O.", "A proton lies in a short hydrogen bond, which harmonic vibrations describe poorly."]}, "run_times": {"this_property": ["r²SCAN DFPT Γ-point phonons, permittivity and Born charges with their ground state (24 atoms, 40 k-points, further k-points of its own for the field's response): 51 s on 16 vCPUs (AMD EPYC)."]}}